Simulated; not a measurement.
{"formula": "Ag4Ni2F9", "space_group": "C2/c", "property": "orbital make-up of the electronic states", "method": {"name": "r²SCAN+U (U = 2.4 eV on Ni), with Löwdin's projections of the states", "program": "our DFT code", "known_error": "In our tests on eleven compounds of Cr to Ni, VASP's U, which acts on other orbitals than our DFT code's, gave the d states 1 to 9 points more of the valence edge, in one made the lowest empty state another band's, and moved the d states' centre up by up to 0.4 eV and the anion's p down by up to 0.6 in the five where those were compared, while another choice of orbitals often changes a share by 10 to 60% of itself."}, "notes": ["Our DFT code projects the states on free atoms' orbitals, made orthogonal by Löwdin's method, and our own script averages over energy, so counts and shares are approximate.", "A shell's centre is the mean energy of the middle 80% of its filled states, over all its element's atoms, and its marks are the means around their 10% and 90% points. Its count includes its share of the bonds, so a formally empty shell has one too.", "What a shell has below the lowest energy that is counted, as in the 2s bands of N, O and F, is left out, so its count can be short.", "Energies are from the Fermi level, and states are counted down to −12 eV. A shell may have gaps between its marks, so its centre is a mean and needn't be a level. Weight in a distant band can pull a mark far out, and the centre too.", "The U lowers the filled states of the shell that it acts on and raises the empty ones, so these figures depend on its size.", "Densities of states are of both spins, and are converged to about 5%, except beside narrow peaks and in dips. Those at the Fermi level are averaged over about 0.1 eV, so beside a steep edge they take in its tail.", "The rest of the states lies in shells that aren't named, such as most elements' outer s, or in no orbital, as between the atoms. Most metals' empty p shells aren't projected on, so their neighbours' counts and shares take in part of that weight.", "The remaining notes are on the crystal's structure and ground state.", "r²SCAN+U can choose the wrong magnetic order, or give one to a crystal that really has none."], "caution": "The crystal's structure or ground state is in some doubt; see the notes after the results.", "values": {"filled_shells": {"Ag 4d": {"electrons_per_atom": 9.8, "centre_eV": -1.56, "lower_mark_eV": -3.8, "upper_mark_eV": -0.5}, "Ni 3d": {"electrons_per_atom": 8.1, "centre_eV": -2.81, "lower_mark_eV": -5.9, "upper_mark_eV": -1.3}, "F 2p": {"electrons_per_atom": 5.7, "centre_eV": -4.05, "lower_mark_eV": -5.8, "upper_mark_eV": -1.4}}, "states_at_the_fermi_level_per_eV_per_atom": 0.47, "mean_states_per_eV_per_atom_in_ranges_from_the_fermi_level": {"−1.5 to 0 eV": 1.26, "−0.3 to 0 eV": 0.56, "0 to 0.3 eV": 0.23, "0 to 1.5 eV": 0.047}, "shares_at_the_fermi_level_percent": {"Ag 4d": 68, "F 2p": 29, "Ni 3d": 2, "the rest": 2}, "states_at_the_fermi_level_per_eV_per_atom_of_its_element": {"Ag 4d": 1.2, "Ni 3d": 0.071, "F 2p": 0.23}}, "structure": {"cell": {"a": 9.985, "b": 5.706, "c": 14.872, "beta": 96.17}, "sites": [["Ag", "8f", 0.1632, 0.0182, 0.1862], ["Ag", "8f", 0.1787, 0.0312, 0.4823], ["Ni", "8f", 0.0052, 0.4898, 0.845], ["F", "4e", 0, 0.7693, 0.25], ["F", "8f", 0.0019, 0.2019, 0.4078], ["F", "8f", 0.1317, 0.3737, 0.2564], ["F", "8f", 0.1394, 0.3306, 0.5999], ["F", "8f", 0.1599, 0.3555, 0.9222]], "relaxed_in": "r²SCAN+U (U = 2.4 eV on Ni)", "starting_structure": "a calculated one from the Alexandria database"}, "ground_state": {"method": "r²SCAN+U", "program": "our DFT code", "energy_above_hull_meV_per_atom": 64, "magnetic_order": "ferromagnetic", "kind_of_order_is_decided_in_this_method": false}, "notes_on_the_results": {"notes": ["Within 1.5 eV of the Fermi level the density of states, per eV and atom and averaged over about 0.1 eV, is highest (2.65) at the lower end of that range. Within 1.5 eV of the Fermi level it is lowest (0.000) at +1.05 eV.", "The remaining notes are on the crystal's structure and ground state.", "The magnetic order is undecided, since the lowest states are too close to rank with confidence.", "The electrons with a U may settle in several states, and this is the lowest that a search found in this cell.", "The ground state's Fermi level lies about 0.1 eV below a gap of about 1.8 eV, with 2 holes between them for every 30 atoms.", "The crystal comes out as a metal with its U, which suits insulators: a U favours moments, and an order of charges or orbitals that would open a gap can be missed."]}, "run_times": {"this_property": ["Our DFT code, r²SCAN+U single point with density of states (30 atoms, 147 k-points, 845-point k-mesh for the density of states, spin-polarised): 10 min on 16 vCPUs (Intel Xeon)."]}}